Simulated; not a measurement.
{"formula": "In5Ga2Sn", "space_group": "P-1", "property": "Mössbauer parameters", "of": {"nucleus": "119Sn"}, "method": {"name": "r²SCAN", "program": "dft", "known_error": "In our tests its isomer shifts missed 27 measured ones by 0.12 mm/s on average, and its splittings were typically a quarter off, and too large for tin(II)."}, "notes": ["The parameters are for atoms at rest. Velocities are for the γ ray of 23.87 keV. The splitting has the sign of eQVzz, for the excited level's tabulated quadrupole moment Q of −132 mb (Stone, IAEA, INDC(NDS)-0833, 2021).", "The isomer shift is against CaSnO₃ or SnO₂, from the density at the nucleus by a straight line that is fitted to the measured shifts of 27 sites. How well it ranks similar crystals hasn't been tested.", "Spin–orbit coupling is left out, which can move the gradients at and beside In and Sn. In our tests it moved some heavy elements' by next to nothing, and Bi's in Bi₂Se₃ by over half.", "The remaining notes are on the crystal's structure and ground state.", "r²SCAN puts grey tin, the reference for Sn, about 0.1 eV per atom too far below white tin, the metal (against the real difference in Mehl et al., arXiv:2010.07168). So a metal's formation energy can be about 0.1 eV too high for each Sn atom, as our fit to measured intermetallics also finds, with a wide scatter. That changes its energy above the hull only where elemental Sn is a competing phase."], "values": {"sites": {"Sn": {"isomer_shift_mm_per_s": 2.62, "quadrupole_splitting_mm_per_s": 0.78, "Vzz_1e21_V_per_m2": -9.37, "asymmetry": 0.1, "Vzz_axis": "at 16° to its shortest bond (to In)"}}}, "structure": {"cell": {"a": 4.193, "b": 6.403, "c": 7.831, "alpha": 97.32, "beta": 92.98, "gamma": 106.07}, "sites": [["In", "1a", 0, 0, 0], ["In", "2i", 0.5289, 0.1202, 0.7265], ["In", "2i", 0.545, 0.3952, 0.281], ["Ga", "2i", -0.0268, 0.7856, 0.5184], ["Sn", "1c", 0, 0.5, 0]], "relaxed_in": "r²SCAN", "starting_structure": "a calculated one from the Alexandria database"}, "ground_state": {"method": "r²SCAN", "program": "dft", "energy_above_hull_meV_per_atom": 62, "magnetic_order": "none"}, "notes_on_the_results": {"notes": ["By Löwdin's projections, Sn's valence shell holds 1.49 s and 2.38 p electrons, of which the p orbital along the axis of Vzz holds 0.86 electrons, and the two across it 0.76 each on average. These counts move charge from anions to cations, so they compare only between sites with like neighbours, and to about 0.03 electron. In our tests an imbalance of under 0.2 electron followed the gradient poorly. In a few test crystals an s electron was worth about +3.6 mm/s of shift, and a p electron −0.4."]}, "run_times": {"this_property": ["r²SCAN single point with electric field gradients, 2 runs (8 atoms): 28 s (960 k-points) and 57 s (2,200 k-points) on 16 vCPUs (AMD EPYC).", "r²SCAN single point (8 atoms, 480 k-points): 25 s on 16 vCPUs (AMD EPYC).", "Together these used 29 vCPU-minutes."]}}